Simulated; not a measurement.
{"formula": "Na2Ca3PaS6", "space_group": "C2/m", "property": "relaxed structure and formation energy", "method": {"name": "r²SCAN", "program": "dft", "known_error": "On compounds of Pa to Cm in our tests, with or without rVV10, it missed over 50 measured formation enthalpies by 0.07 to 0.08 eV per atom and 147 volumes by 2.2% on average. Its competing phases and elements may have used any of our builds. Put on one zero, their energies agreed within 0.13 meV per atom in nine of ten, but about one magnetic run in fifty ended in another state."}, "notes": ["A learned potential took the relaxation's first steps, and DFT finished it. No distortion of lower symmetry was looked for, except any that an order of spins or orbitals brings, so the crystal may be unstable against one.", "The values with spin–orbit coupling rest on a further run, with no atom moved and the spins started along c. All the others leave it out. With Pa to Cm we haven't tested the coupling's effect on the formation energy against measurement, and it can differ much between functionals and between programs.", "The hull is built from a list of measured and predicted phases of these elements, in the same method. Most of those were relaxed by a learned potential and then loosely by DFT, which in a few left the potential's cell as it was.", "In our tests the cohesive energies of Th to Cm missed by up to 1 eV per atom.", "A label such as Ca1 counts that element's sites, in the structure's order.", "The formation energy is relative to bcc Na, fcc Ca, tetragonal Pa and orthorhombic S₈.", "Our list of phases has no other structure of this formula, so none was compared.", "Few compounds of Pa have been made, so a missing competing phase is likelier than usual.", "A partly filled 5f shell has several states in r²SCAN, and a calculation can end in one that is up to 0.1 eV per atom above the lowest, with another gap and another ranking of the magnetic orders.", "The moments on protactinium are the spins alone, without the orbital moment, which opposes the spin and is usually as large or larger. The real moments on protactinium, and their order, may be quite different, or they may vanish.", "Protactinium has no stable isotope, so this crystal is radioactive.", "With spin–orbit coupling a gap in r²SCAN is usually too narrow, so it needn't be nearer the real one than the gap without.", "r²SCAN can choose the wrong magnetic order, or give one to a crystal that really has none."], "caution": "Some of these results are doubtful; see the notes after them.", "structure": {"cell": {"a": 6.997, "b": 12.094, "c": 6.961, "beta": 109.59}, "sites": [["Na", "4g", 0, 0.1658, 0], ["Ca", "2c", 0, 0, 0.5], ["Ca", "4h", 0, 0.33, 0.5], ["Pa", "2b", 0, 0.5, 0], ["S", "4i", 0.2662, 0, 0.2479], ["S", "8j", 0.243, 0.3407, 0.2519]], "relaxed_in": "r²SCAN", "before_relaxation": {"source": "a calculated one from the Alexandria database", "space_group": "C2/m", "cell": {"a": 7.03, "b": 12.147, "c": 6.976, "beta": 109.68}, "sites": [["Na", "4g", 0, 0.1659, 0], ["Ca", "2c", 0, 0, 0.5], ["Ca", "4h", 0, 0.3303, 0.5], ["Pa", "2b", 0, 0.5, 0], ["S", "4i", 0.2679, 0, 0.2468], ["S", "8j", 0.2421, 0.3416, 0.252]]}}, "values": {"formation_energy_eV_per_atom": -2.102, "energy_above_hull_meV_per_atom": 8, "cohesive_energy_eV_per_atom": 4.81, "band_gap_eV": 0.84, "gap_is_direct": false, "least_direct_gap_eV": 0.86, "density_g_per_cm3": 3.53, "volume_Å3_per_atom": 23.12, "magnetic_order": "ferromagnetic", "kind_of_order_is_decided_in_this_method": false, "net_moment_μB_per_formula_unit": 1.0, "formation_energy_with_spin_orbit_eV_per_atom": -2.101, "band_gap_with_spin_orbit_eV": 0.69, "dimensions_of_bonding": 3, "is_polar": false, "nearest_neighbours_Å": {"Pa–S": 2.75, "Ca–S": 2.8, "Na–S": 2.88}, "neighbours": {"Na": "6 S (2 at 2.88, 2 at 2.90 and 2 at 2.91 Å) [NaS₆ octahedron]", "Ca1": "6 S (4 at 2.80 and 2 at 2.96 Å) [CaS₆ octahedron, angles 87 to 93°]", "Ca2": "6 S (2 at 2.80, 2 at 2.84 and 2 at 2.90 Å) [CaS₆ octahedron, angles 86 to 93°]", "Pa": "6 S (2 at 2.75 and 4 at 2.77 Å) [PaS₆ octahedron]", "S1": "1 Pa at 2.75 Å, 3 Ca (2 at 2.84 and 1 at 2.96 Å) and 2 Na at 2.88 Å", "S2": "1 Pa at 2.77 Å, 3 Ca (2 at 2.80 and 1 at 2.90 Å) and 2 Na at 2.90 and 2.91 Å"}, "shortest_distances_of_other_pairs_Å": {"Ca–Ca": 3.99}, "lowest_mixture_of_other_formulas": [{"formula": "CaS", "space_group": "Fm-3m", "share_of_atoms": 0.5, "formation_energy_eV_per_atom": -2.461, "structure_is_from": "the Materials Project"}, {"formula": "Na2PaS3", "space_group": "C2/m", "share_of_atoms": 0.5, "formation_energy_eV_per_atom": -1.759, "structure_is_by_analogy": true}], "energy_above_that_mixture_meV_per_atom": 8}, "notes_on_the_results": {"notes": ["The lowest orders that were compared lie within 1 meV per magnetic atom of each other, so in this method the crystal would order only below about 10 K, if at all, unless other pairs of spins couple more strongly.", "Through its 6 S, Na shares edges with 3 Na, 6 Ca and 3 Pa, and corners with 6 Ca. Through its 6 S, each Ca shares edges with 4 Na, 6 Ca and 2 Pa, and corners with 4 Na and 2 Pa. Through its 6 S, Pa shares edges with 6 Na and 6 Ca, and corners with 6 Ca.", "The magnetic order is undecided, since the lowest states are too close to rank with confidence.", "The gap depends on the order: in r²SCAN and on the same k-points, another state, with opposed spins and no net moment, has a gap that is 0.09 eV wider.", "The band gap is indirect, from Γ to the zone-boundary point k = (0, 1, 0). Both edges of the gap belong to the majority spin. The least direct gap within one spin lies at the zone-boundary point k = (0, 1, 0). r²SCAN puts the filled 5f levels of protactinium too high and the empty ones too low, so the real gap may be much wider than r²SCAN's. Here k is in the reciprocal axes of the conventional cell."]}, "run_times": {"relaxation_and_ground_state": ["The learned potential PET-MAD, first guess at the structure, which DFT may not use (12 atoms): 11 s on 4 vCPUs (AMD EPYC).", "r²SCAN single point, 4 runs (12 atoms): from 10 s (80 k-points, light settings) to 22 s (36 k-points, spin-polarised) on 4 vCPUs (Intel Xeon), summing to 70 s.", "r²SCAN single point, 11 runs (spin-polarised): from 9 s (12 atoms, 96 k-points, light settings) to 39 s (24 atoms, 90 k-points) on 16 vCPUs, summing to 3.1 min.", "r²SCAN relaxation (12 atoms, 80 k-points, spin-polarised, 5 steps): 26 s on 16 vCPUs (Intel Xeon).", "r²SCAN single point with band energies, 2 runs (12 atoms, 180 k-points, spin-polarised): 46 s (bands at 10 k-points) and 1.7 min (bands at 150 k-points) on 16 vCPUs (Intel Xeon).", "r²SCAN single point with band energies (12 atoms, 36 k-points, bands at 14 k-points, spin-polarised): 24 s on 4 vCPUs (Intel Xeon).", "r²SCAN+SOC single point with band energies, 2 runs (12 atoms, 36 k-points): 22 s (with a search for the band edges over many further k-points) and 30 s (bands at 14 k-points) on 16 vCPUs (Intel Xeon).", "Together these used 2.0 vCPU-hours."]}}